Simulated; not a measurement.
{"formula": "CaBiO2(NO3)", "space_group": "Imm2", "property": "phonon spectrum", "method": {"name": "harmonic phonons by finite displacements in r²SCAN+rVV10", "program": "Our DFT code for the forces and phonopy 4.13 for the interpolation, with our own scripts for the force constants and sums", "known_error": "In our tests of r²SCAN, 11 of 136 crystals with a measured structure had an imaginary mode, and in 7 crystals whose lowest mode was at 20i to 73i cm⁻¹, VASP's lay within 9 cm⁻¹ of it."}, "notes": ["The force constants are from frozen waves at 5 distinct wavevectors, on a superlattice that is at least 7 Å across.", "The LO–TO splitting is from Born charges and ε∞ found by perturbation theory in our DFT code with r²SCAN.", "The optical frequencies at Γ are without the shift of the longitudinal modes.", "The zone's boundary is listed only where a wave doubles the cell.", "The dispersion's lines are in the reciprocal axes of the conventional cell, and run from Γ up to the wave that doubles the primitive cell. A point with * is interpolated, which is least sure for the lowest branches, and can make a real mode imaginary. At ζ = 0 the longitudinal modes have their shift for that direction. On a superlattice under 10 Å across, a low mode with * can be off by half or more, as one was in our test of HfVGe.", "A negative frequency is an imaginary one.", "Wavevectors q are in the reciprocal axes of the conventional cell.", "The vibrations are calculated without spin–orbit coupling, which can shift them with such heavy atoms.", "The remaining notes are on the crystal's structure and ground state.", "Without spin–orbit coupling, a wide gap in r²SCAN+rVV10 of an oxide of Bi is typically within about 10% of the measured edge of absorption.", "With spin–orbit coupling a gap in r²SCAN+rVV10 is usually too narrow, so it needn't be nearer the real one than the gap without."], "caution": "Some of these results are doubtful; see the notes after them.", "structure": {"cell": {"a": 3.641, "b": 4.434, "c": 14.381}, "sites": [["Ca", "2a", 0, 0, 0], ["Bi", "2a", 0, 0, 0.3545], ["N", "2a", 0, 0, 0.6715], ["O", "2a", 0, 0, 0.5828], ["O", "2b", 0, 0.5, 0.4095], ["O", "2b", 0, 0.5, 0.9381], ["O", "4d", 0, 0.2426, 0.7134]], "relaxed_in": "r²SCAN+rVV10", "starting_structure": "a calculated one from the Alexandria database"}, "values": {"has_imaginary_modes": true, "most_imaginary_frequency_cm-1": -197, "most_imaginary_at": "q = (0, 0, 1)", "highest_frequency_cm-1": 1528, "optical_frequencies_at_gamma_cm-1": [-196, -187, -77, -54, 18, 80, 113, 141, 208, 215, 374, 380, 403, 449, 465, 720, 742, 810, 1108, 1399, 1455], "highest_longitudinal_frequency_at_gamma_cm-1": 1507, "frequencies_at_zone_boundary_cm-1": {"q = (0, 0, 1)": [-196, -187, -86, -61, -40, 22, 60, 63, 85, 125, 141, 213, 214, 378, 380, 403, 449, 516, 720, 742, 810, 1113, 1455, 1465], "q = (1/2, 0, 1/2)": [-187, -185, -55, -47, 12, 61, 92, 94, 109, 141, 213, 257, 269, 366, 369, 378, 467, 524, 719, 742, 817, 1105, 1373, 1441], "q = (1/2, 1/2, 0)": [-132, -94, -92, -83, -46, 93, 117, 134, 182, 210, 242, 287, 299, 314, 321, 372, 500, 538, 709, 742, 814, 1081, 1347, 1481], "q = (0, 1/2, 1/2)": [-125, -124, -98, -57, -50, 77, 83, 86, 138, 179, 208, 314, 336, 409, 429, 430, 434, 453, 710, 744, 807, 1084, 1372, 1528]}, "dispersion_cm-1": {"(ζ, 0, 0)": {"ζ = 0": [-196, -187, -73, -54, 0, 0, 0, 18, 113, 114, 143, 208, 215, 374, 403, 438, 465, 556, 720, 742, 810, 1108, 1399, 1455], "ζ = 1/4*": [-191, -187, -62, -42, 8, 40, 82, 108, 110, 111, 201, 213, 231, 362, 390, 420, 458, 547, 719, 742, 814, 1107, 1383, 1448], "ζ = 1/2*": [-187, -185, -56, -47, 13, 61, 92, 96, 109, 142, 213, 257, 269, 366, 369, 378, 467, 524, 719, 742, 817, 1105, 1373, 1441], "ζ = 3/4*": [-191, -187, -61, -44, 15, 48, 84, 94, 110, 114, 210, 220, 229, 363, 391, 428, 460, 503, 719, 741, 814, 1107, 1405, 1448], "ζ = 1": [-196, -187, -86, -61, -40, 22, 60, 63, 85, 125, 141, 213, 214, 378, 380, 403, 449, 516, 720, 742, 810, 1113, 1455, 1465]}, "(0, ζ, 0)": {"ζ = 0": [-196, -186, -77, 0, 0, 0, 18, 80, 113, 131, 141, 208, 374, 380, 400, 430, 449, 465, 720, 742, 810, 1108, 1399, 1507], "ζ = 1/4*": [-172, -160, -74, -27, 21, 71, 79, 100, 140, 168, 191, 219, 352, 392, 416, 439, 442, 456, 725, 735, 808, 1096, 1383, 1519], "ζ = 1/2*": [-125, -124, -98, -57, -50, 76, 83, 87, 138, 179, 208, 314, 336, 409, 429, 430, 434, 453, 710, 744, 807, 1084, 1372, 1528], "ζ = 3/4*": [-172, -162, -85, 36, 44, 62, 71, 88, 140, 171, 192, 217, 349, 385, 391, 416, 443, 472, 724, 735, 808, 1099, 1405, 1504], "ζ = 1": [-196, -187, -86, -61, -40, 22, 60, 63, 85, 125, 141, 213, 214, 378, 380, 403, 449, 516, 720, 742, 810, 1113, 1455, 1465]}, "(0, 0, ζ)": {"ζ = 0": [-196, -187, -77, -54, 0, 0, 0, 18, 80, 141, 144, 212, 215, 378, 380, 403, 449, 516, 720, 742, 810, 1112, 1455, 1465], "ζ = 1/4*": [-196, -187, -78, -55, -27, 10, 21, 36, 81, 141, 142, 213, 214, 378, 380, 403, 449, 516, 720, 742, 810, 1112, 1455, 1465], "ζ = 1/2*": [-196, -187, -82, -58, -36, 17, 41, 49, 82, 136, 141, 213, 214, 378, 380, 403, 449, 516, 720, 742, 810, 1113, 1455, 1465], "ζ = 3/4*": [-197, -187, -85, -60, -39, 21, 57, 57, 84, 129, 141, 213, 214, 378, 380, 403, 449, 516, 720, 742, 810, 1113, 1455, 1465], "ζ = 11/12*": [-197, -187, -86, -61, -40, 22, 59, 62, 85, 126, 141, 213, 214, 378, 380, 403, 449, 516, 720, 742, 810, 1113, 1455, 1465], "ζ = 1": [-196, -187, -86, -61, -40, 22, 60, 63, 85, 125, 141, 213, 214, 378, 380, 403, 449, 516, 720, 742, 810, 1113, 1455, 1465]}}, "density_of_states": {"bin_width_cm-1": 100, "percent_of_modes": [13, 13, 9, 11, 9, 3, 0, 8, 4, 0, 3, 2, 0, 4, 4, 1], "percent_imaginary": 16.5}, "mean_frequency_cm-1": null, "zero_point_energy_meV_per_atom": null, "vibrational_entropy_J_per_K_mol_atoms": null, "isochoric_heat_capacity_J_per_K_mol_atoms": null}, "ground_state": {"method": "r²SCAN+rVV10", "program": "our DFT code", "energy_above_hull_meV_per_atom": 119, "magnetic_order": "none"}, "notes_on_the_results": {"notes": ["There are imaginary modes at 5 of the 5 wavevectors that were calculated. The lowest calculated mode is 197i cm⁻¹ at the zone-boundary point q = (0, 0, 1). It has 100% of its kinetic energy on O, and moves the atoms mostly along a. O moves furthest. So the crystal would distort at 0 K, unless zero-point motion prevents it. Heat can make such a structure stable, which harmonic phonons can't show.", "The sums over the modes don't count as values, since they need every mode to be real. With every imaginary mode, which is 16.5% of all, taken as a real one of the same size, the sums over the zone give a mean frequency of 423 cm⁻¹, a zero-point energy of 78.6 meV per atom, and at 298 K an entropy of 24.8 and a heat capacity of 18.0 J/(K·mol of atoms). The lowest gap in the spectrum runs from 556 to 709 cm⁻¹."]}, "run_times": {"this_property": ["Our DFT code, r²SCAN+rVV10 single point, 17 runs (8 atoms, 120 k-points): 12 to 23 s each on 4 vCPUs (Intel Xeon), summing to 5.5 min.", "Our DFT code, r²SCAN+rVV10 single point, 52 runs (16 atoms, 60 k-points): 6 to 18 s each on 16 vCPUs, summing to 11 min.", "Our DFT code, r²SCAN DFPT permittivity and Born charges with their ground state (8 atoms, 120 k-points, further k-points of its own for the field's response): 12 s on 16 vCPUs (Intel Xeon).", "phonopy, phonon spectrum and thermal properties from given force constants (8 atoms): 3 s on 4 vCPUs (AMD EPYC).", "phonopy, phonon density of states from given force constants (8 atoms): 3 s on 4 vCPUs (AMD EPYC).", "phonopy, phonon dispersion from given force constants (8 atoms): 2 s on 4 vCPUs (AMD EPYC).", "Together these used 3.3 vCPU-hours."]}}